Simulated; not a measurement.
{"formula": "SbAsP2", "space_group": "R3m", "property": "electric field gradients and quadrupole couplings", "method": {"name": "r²SCAN+rVV10", "program": "dft", "known_error": "In our tests on 74 crystals, 83 quadrupole couplings of various elements lay typically 10% from the measured ones, and within 25% four times in five, though small ones can be far off."}, "notes": ["The gradients are for atoms at rest. Vzz is the tensor's principal value of largest size. A coupling is the size of eQVzz/h, for the isotope's tabulated quadrupole moment Q (Stone, IAEA, INDC(NDS)-0833, 2021). A site's number counts its element's sites in the structure's order.", "Spin–orbit coupling is left out, which can move the gradients at and beside Sb. In our tests it moved some heavy elements' by next to nothing, and Bi's in Bi₂Se₃ by over half."], "caution": "Some of these results are doubtful; see the notes after them.", "structure": {"cell": {"a": 3.673, "c": 23.057}, "sites": [["Sb", "3a", 0, 0, 0], ["As", "3a", 0, 0, 0.1952], ["P", "3a", 0, 0, 0.4761], ["P", "3a", 0, 0, 0.7291]], "relaxed_in": "r²SCAN+rVV10", "starting_structure": "a calculated one from the Alexandria database"}, "values": {"sites": {"Sb": {"Vzz_1e21_V_per_m2": -16.0, "asymmetry": 0.0, "isotope": "121Sb", "quadrupole_coupling_size_MHz": 210, "highest_NQR_line_MHz": 62.9}, "As": {"Vzz_1e21_V_per_m2": -11.9, "asymmetry": 0.0, "Vzz_axis": "along c", "isotope": "75As", "quadrupole_coupling_size_MHz": 89.2, "highest_NQR_line_MHz": 44.6}, "P1": {"Vzz_1e21_V_per_m2": -3.12, "asymmetry": 0.0}, "P2": {"Vzz_1e21_V_per_m2": -0.86, "asymmetry": 0.0}}}, "ground_state": {"method": "r²SCAN+rVV10", "program": "dft", "energy_above_hull_meV_per_atom": 117, "magnetic_order": "none"}, "notes_on_the_results": {"notes": ["By Löwdin's projections, As's p orbital along the axis of Vzz holds 1.23 electrons, and the two across it 0.99 each on average. These counts move charge from anions to cations, so they compare only between sites with like neighbours, and to about 0.03 electron. In our tests such counts followed large changes of a gradient, but not always those of about 10%.", "At Sb, P1 and P2, a coarser mesh of k-points may change the gradient by up to a quarter, or by 0.04 × 10²¹ V/m² where it is small."]}, "run_times": {"this_property": ["r²SCAN+rVV10 single point with electric field gradients, 2 runs (4 atoms): 13 s (5,324 k-points) and 33 s (10,800 k-points) on 16 vCPUs.", "r²SCAN+rVV10 single point (4 atoms, 2,700 k-points): 52 s on 4 vCPUs (Intel Xeon).", "Together these used 16 vCPU-minutes."]}}